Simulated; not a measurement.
{"formula": "MgNi4Al8", "space_group": "I4/mmm", "property": "optical response and colour of a metal", "method": {"name": "r²SCAN", "program": "dft", "known_error": "In our tests on 21 metals, its reflectance near 633 nm missed the measured one by 4 percentage points in the median, but by 19 to 28 in copper, TiN and AuAl₂, and in an earlier test by 38 in VN."}, "notes": ["The spectrum is that of independent particles, without local fields or spin–orbit coupling. The free electrons' damping isn't calculated, but taken as 0.1 eV. The transitions between bands are smeared by 0.1 eV, and their lifetimes, which would smooth peaks and dips, are left out.", "A reflectance is a flat surface's at normal incidence, and the colour is that of its mirror reflection in daylight. They and ε are means over polarisations. The film is free-standing and has that mean ε, and the sunlight is AM1.5G. The sphere is far smaller than the wavelength, and a value for a range is a mean over photon energy. The dip is the lowest clear local minimum from 390 to 750 nm, and its place is only rough.", "The lowest plasmon is taken as the first energy at which ε₁ rises through zero with an ε₂ under 2, or under 5 if that zero is sharp. The strongest peak of energy loss can lie far higher. Over 8 eV ε₁ often grazes zero, so the plasmon can be many eV wide, and another zero could have counted. Its energy hasn't been tested against measurement."], "values": {"unscreened_plasma_energy_of_free_electrons_eV": 4.58, "least_unscreened_plasma_energy_over_polarisations_eV": 4.13, "polarisation_of_plasmon_and_onset": "across c", "lowest_plasmon_eV": 17.57, "interband_onset_eV": null, "reflectance_percent": {"450 nm": 58, "550 nm": 54, "633 nm": 52, "650 nm": 52}, "permittivity_at_633_nm": {"ε1": -0.59, "ε2": 17}, "dip_in_reflectance": {"wavelength_nm": 610, "reflectance_percent": 51}, "interband_ε2": {"0.5 eV": 82, "0.75 eV": 62, "1 eV": 49, "1.25 eV": 29, "1.5 eV": 28, "2 eV": 17, "3 eV": 17, "5 eV": 9.8}, "plasmonic_quality_−ε1/ε2_at_633_nm": 0.04, "colour_CIELAB": {"L*": 78, "a*": -1, "b*": -4, "C*": 4}, "sunlight_absorbed_by_an_opaque_piece_percent": 37, "daylight_through_a_10_nm_film_percent": 23, "width_of_hyperbolic_range_eV": 0.0, "absorption_of_a_small_sphere_in_water_um2_per_um3": {"400 to 700 nm": 12, "700 to 1350 nm": 5.1}, "mean_interband_ε2_from_800_to_2500_nm": 47}, "structure": {"cell": {"a": 8.449, "c": 5.031}, "sites": [["Mg", "2a", 0, 0, 0], ["Ni", "8f", 0.25, 0.25, 0.25], ["Al", "8i", 0.3401, 0, 0], ["Al", "8j", 0.2782, 0.5, 0]], "relaxed_in": "r²SCAN", "starting_structure": "a calculated one from the Alexandria database"}, "ground_state": {"method": "r²SCAN", "program": "dft", "energy_above_hull_meV_per_atom": 42, "magnetic_order": "none"}, "notes_on_the_results": {"notes": ["The free electrons' plasma energy is 4.58 eV (4.8 across c and 4.1 along c). The plasmon is given for light polarised across c, where the crystal conducts best. With the transitions between bands, the lowest plasmon lies at 17.57 eV, where that polarisation's ε₁ rises through zero and ε₂, with the free electrons' part, is 0.38.", "Up to 8 eV, the mean ε₂ of the transitions between bands has a local peak of 21 at 2.6 eV. For light polarised across c, the ε₂ of the transitions between bands is already over 1 at 0.3 eV, the lowest energy that is looked at, so no onset is given. A clear window, in which it stays under 1 just above the plasmon, is looked for only where the plasmon lies under 5 eV.", "At 633 nm, by axis, ε is −5.2 + 20i across c and 8.7 + 10i along c. Depending on the polarisation, it reflects 59% across c and 37% along c, a contrast of 22 points.", "The absorption of a small sphere of it in water has no strong, clear peak between 0.5 and 5 eV, but rises to 50 μm² per μm³ by 5 eV. The sphere's plasmon needs ε₁ near −3.5 and a small ε₂.", "From 1.37 eV to 3.34 eV, ε₁ is negative for one polarisation and positive for another. But to count as hyperbolic it has to be larger in size than ε₂ in both, and no such range is 0.05 eV wide. Within that stretch it comes nearest at 1.82 eV, where ε is −8.9 + 20i across c and 4.9 + 10i along c."]}, "run_times": {"this_property": ["r²SCAN single point with independent-particle optics (13 atoms, 320 k-points, 76 empty bands): 16 min on 4 vCPUs (AMD EPYC)."]}}